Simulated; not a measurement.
{"fragment": "NH2", "formula": "H2N", "face": "NbSi₂(10-12)", "about": "Part of a network of reactions for the thermal atomic layer deposition of NbSi2 on itself. The slab was cut from the crystal at rev-vdW-DF2's lattice (a = 4.810, c = 6.607 Å), and is 7.6 Å thick, with its lowest 52% of atoms held and Si outermost. In rev-vdW-DF2 it had the lowest surface energy, by only 1 to 3%, of 24 endings of 6 low-index faces that aren't polar, each in its smallest cell, at chemical potentials midway between those of the film's equilibria with its two neighbouring solids. In rev-vdW-DF2's tests of this slab with Cl, CO and an adatom, a finer k-mesh than the energies' moved an energy of adsorption by up to 0.006 eV (0.5%), a wider cell (where the site was the same) by 0.01 eV (1.0%), and more held layers by 0.03 eV (2.5%), where the percentages are of those energies' mean size.", "method": "Plane-wave PAW DFT. rev-vdW-DF2 made the structures and vibrations, from starts that learned potentials proposed, and r²SCAN+rVV10, optB88-vdW and RPBE are single points on those structures. optB88-vdW is close kin to rev-vdW-DF2, so their agreement shows little, and RPBE has no dispersion, so it binds large fragments too weakly. A star marks what is adsorbed. Each fragment is alone in its cell on a clean face, where a film that grows is crowded and rough. Energies are electronic, with no zero-point energy unless they say so. The slab is Nb27Si60, with its lowest 45 atoms held, in a cell of 1.53 nm² by 22.5 Å, with a dipole correction. Its k-mesh is 2×2 shifted for structures and 3×3 shifted for energies, which are extrapolated from a Gaussian smearing of 0.2 eV. Each energy had a search for lower electronic states. rev-vdW-DF2's also tested for a magnet, and the other methods have spin only where it found one. Free molecules and solids were relaxed in rev-vdW-DF2 too, in cells and meshes of their own, and each method has one cutoff for them and the slab. Atoms count as bonded within 1.22 times the sum of their covalent radii plus 0.1 Å, and hollows of different stacking aren't told apart. Wavenumbers are with the slab held still, so by the reduced mass the stretch of a bond to one of its atoms is too low, by up to about half where that atom is much the lighter.", "search": "The learned potential PET-MAD relaxed 32 starts, which were made by docking it at random sites. It then tried 16 changes to the lowest. Another learned potential relaxed 96 more starts. DFT relaxed 3 of the proposed structures.", "known_errors": ["Against 9 binding energies of H, O and small molecules on Ru, Rh and Ir, derived from measurements, the mean absolute error was 0.33 eV (29% of the mean size) in rev-vdW-DF2, 0.49 (43%) in r²SCAN+rVV10, 0.33 (29%) in optB88-vdW and 0.29 (25%) in RPBE. In rev-vdW-DF2, all of them were too strong. RPBE's error is mostly that of NH₃ and two alkanes, which it binds too weakly or not at all. In rev-vdW-DF2, 7 differences between them of over 0.2 eV (0.61 on average) were 25% off, and 100% had the right sign. So rev-vdW-DF2 missed our pass mark (0.2 eV and 25%, with differences under 50% off and 85% right in sign). Trends between faces are barely tested. No measured case had a halogen, a precursor or a large ligand, or was on Mo or a compound.", "A random 75 early fragments were searched again, about three times as hard and from another seed. In rev-vdW-DF2 that found a state over 0.1 eV lower (3% of a mean formation energy) in 6 of them, by at most 0.8 eV. The larger ones among them had had about 50 to 65 starts on PET-MAD, where later ones have 112."], "formation_energy_eV": {"reaction": "NH3(g) → NH2* + 0.5 H2(g)", "rev-vdW-DF2": -1.27, "r²SCAN+rVV10": -1.39, "optB88-vdW": -1.29, "RPBE": -0.79, "range": "0.60 eV, 51% of their mean size (0.12 eV without RPBE)", "signs": "agree"}, "in_rev-vdW-DF2": {"bonded": "N to 1 Nb and 1 Si", "bonds_to_the_slab_Å": {"N1–Si(s)": [1.81], "N1–Nb(s)": [2.32]}, "own_bonds_Å": {"N1–H2": 1.02, "N1–H3": 1.02}, "bader_charge_e": -0.7, "bader_charges_e": {"N1": -1.48, "H2": 0.39, "H3": 0.39}, "work_function_eV": {"clean": 4.98, "with_it": 4.56}, "d_band_centre_of_the_bonded_atoms_when_clean_eV": 0.64, "largest_move_of_a_slab_atom_Å": 0.17, "wavenumbers_cm-1": "173 323 545 551 723 772 1497 3371 3460", "poses_and_their_eV_above_it_on_the_structures_mesh": [["N to 1 Nb and 1 Si", 0.0], ["N to 1 Nb and 1 Si", 0.08], ["N to 1 Nb and 1 Si", 0.2]], "structure_Å": "N1 0.00 0.00 1.15; H2 0.44 -0.59 1.86; H3 -0.39 0.84 1.60; Nb(s) 1.33 0.42 -0.70; Si(s) -1.09 -0.84 -0.03"}, "run_times": ["a search for a fragment's poses with the learned potential PET-MAD (90 atoms): 278 s on 16 vCPUs (Intel Xeon).", "relaxations with a learned potential, and not DFT (90 atoms): 7 s on one shared H100.", "rev-vdW-DF2 relaxation of a slab, 4 runs (87 to 90 atoms): 33 to 243 s each on 16 vCPUs (AMD EPYC, Intel Xeon).", "rev-vdW-DF2 single point on a slab, with a search for lower electronic states, 3 runs (87 to 90 atoms): 16 to 212 s each on 16 vCPUs (AMD EPYC).", "r²SCAN+rVV10 single point on a slab, with a search for lower electronic states, 2 runs (87 to 90 atoms): 126 to 159 s each on 16 vCPUs (AMD EPYC, Intel Xeon).", "optB88-vdW single point on a slab, with a search for lower electronic states, 2 runs (87 to 90 atoms): 36 to 119 s each on 16 vCPUs (AMD EPYC, Intel Xeon).", "RPBE single point on a slab, with a search for lower electronic states, 2 runs (87 to 90 atoms): 30 to 31 s each on 16 vCPUs (AMD EPYC).", "rev-vdW-DF2 force constants of an adsorbate by finite differences in the DFT code (90 atoms): 324 s on 16 vCPUs (Intel Xeon)."]}